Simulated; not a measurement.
{"formula": "KLuW2O8", "space_group": "C2/c", "property": "Bader charges", "method": {"name": "r²SCAN, with Bader's analysis of the density", "program": "our DFT code", "known_error": "In our tests on over 100 crystals, our DFT code's and VASP's mean charges of an element differed by 0.01 e in the median, and by about 0.3 e at most, in perchlorates, where our DFT code's match a calculation with all the electrons."}, "notes": ["Sites are numbered by element in the order of the structure's list, and are given only where an element's atoms differ by 0.05 e or more.", "A Bader charge is not an oxidation state: in a salt it's usually smaller, and in an alloy it also counts how the atoms share the space.", "Our own script averages the atoms' charges, and gives any maximum of the density on a bond between two like atoms of a non-metal or metalloid to those atoms.", "The values leave out spin–orbit coupling.", "The remaining notes are on the crystal's structure and ground state.", "In a wide-gap oxide of Ti, V, Nb, Ta, Mo or W, the gap in r²SCAN is typically 0 to 15% below the measured edge of absorption, by our tests."], "caution": "The crystal's structure or ground state is in some doubt; see the notes after the results.", "values": {"mean_charges_e": {"K": 0.88, "Lu": 2.3, "W": 3.09, "O": -1.17}, "charges_of_unlike_sites_e": {"O1": -1.26, "O2": -1.13, "O3": -1.12, "O4": -1.17}, "mean_basin_volumes_Å3": {"K": 17.9, "Lu": 11.7, "W": 9.1, "O": 13.3}}, "structure": {"cell": {"a": 10.631, "b": 10.242, "c": 7.49, "beta": 130.85}, "sites": [["K", "4e", 0, 0.201, 0.25], ["Lu", "4e", 0, 0.773, 0.25], ["W", "8f", 0.1978, 0.4994, 0.2353], ["O", "8f", 0.0219, 0.3903, 0.967], ["O", "8f", 0.1258, 0.0849, 0.6893], ["O", "8f", 0.1919, 0.4238, 0.4447], ["O", "8f", 0.2202, 0.1573, 0.1209]], "relaxed_in": "r²SCAN", "starting_structure": "a measured one from the Crystallography Open Database"}, "ground_state": {"method": "r²SCAN", "program": "our DFT code", "energy_above_hull_meV_per_atom": 0, "magnetic_order": "none"}, "notes_on_the_results": {"notes": ["The remaining notes are on the crystal's structure and ground state.", "Learned potentials relaxed some other structures of this formula and put them higher, and DFT didn't calculate them, so one may still be lower."]}, "run_times": {"this_property": ["Our DFT code, r²SCAN single point with Bader charges (24 atoms, 5×5×5 k-mesh): 16 s on 16 vCPUs (AMD EPYC)."]}}